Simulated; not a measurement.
{"property": "core-level binding energies and their shifts (XPS)", "surface": "amorphous SiO₂ with 4.1 OH per nm²", "species": "BuPO3H2 (butylphosphonic acid), adsorbed whole. No atom of it is within bonding distance of the surface. It donates 1 hydrogen bond and accepts 2 hydrogen bonds.", "structure_from": "r²SCAN+rVV10 in our DFT code relaxed it, after a search with a learned potential. It's the lowest structure found in which the adsorbate stays whole, and its reactions, which may lead lower, weren't searched for. In that functional it lies at -1.60 eV from the clean slab and the free adsorbate.", "series": ["Core levels after adsorption of butyl compounds, BuX, on amorphous SiO₂ with 4.1 OH per nm², changing the head group X", "Core levels after adsorption of BuPO3H2 on hydroxylated amorphous oxides, changing the oxide", "Core levels after adsorption of BuPO3H2 on the metals, nitrides and oxides that meet in selective deposition, changing the surface", "Core levels after adsorption of BuPO3H2 on amorphous SiO₂, changing how the surface is ended"], "slab": "The slab was cut from a glass that the learned potential PET-MAD-S 1.6 quenched from the melt, and that r²SCAN+rVV10 relaxed to zero stress. Its lower part is held, and the cut bonds there are capped with H or OH. That potential chose which silanols to condense, and annealed the top, and r²SCAN+rVV10 then chose among several forms. Here its cell has 63 O, 29 Si, 23 H, 4 C and P in all, on 1.45 nm², which makes 0.69 of the added species per nm². This is one patch of 1.5 nm² of one glass, whose sites differ from each other and from other patches'. It has strained small rings, and hollows about 5 Å deep. The clean face is metastable, as a rearranged form of a slab of 101 atoms lies about 1.6 eV lower in r²SCAN+rVV10.", "definition": "A binding energy is the energy that takes one electron out of that atom's core shell, with the other electrons relaxed and the nuclei held, as in the main line of an X-ray photoelectron spectrum (XPS). It counts from the clean face's vacuum level, with the substrate's own lines held where they are on the clean face, as spectra are aligned in practice. A measured spectrum counts from the sample's Fermi level, and so lies several eV lower, so it's the distances between the lines here, the substrate's included, that compare with one. A shift is this line less the other, so that a positive one is a higher binding energy. Its initial-state part is the change in the depth of the shell's Kohn–Sham level without a hole, and its final-state part is the rest, which is negative where the hole is better screened. Satellites, multiplets and vibrations are left out.", "method": "Plane-wave PAW DFT in VASP 6.6.1, in r²SCAN, HSE06 and PBEsol, all on that one structure, with a cutoff of 450 eV, real-space projectors, Gaussian smearing of 0.05 eV, the Γ point, and the Coulomb kernel cut off across the vacuum. The PAW files are O, Si_GW, H, C and P_GW. Each energy is the difference of two self-consistent total energies, with and without the hole (ΔSCF). The hole is spherical and has no spin, and the rest of the core is frozen. The runs have no spin. The electron leaves the slab. Our own classical correction turns the thin slab, with a hole in every cell, into a thick solid with one hole. It treats the hole as a charge in a layered dielectric (after Komsa and Pasquarello, Phys. Rev. Lett. 110, 095505, 2013), whose permittivity is the slab's own answer to a field in r²SCAN. With a hole the bands' fillings are held, with few or no empty bands, so VASP's warnings of too few bands and of their order are expected. The energy is minimised until a step gains under 3 meV, or for at most 16 steps (twice, if those still gain over 30), in PBEsol from the ground state's orbitals, and then in each other functional from the last one's. That aims at the state which grows out of the ground state, though where the hole pulls an empty level down, electrons can drift into it. Charges are Bader's, from critic2, and count the hole's own. They're only a rough guide to a shift, since a hole makes its atom's basin swell, and the border between two atoms of one element moves easily. So a species' gain of Bader electrons overstates what the hole draws from the slab, most of all where its atom is bonded to the surface. A bond here is a distance within about 0.4 Å of the sum of two covalent radii.", "scale": "The calculation gives only differences, so each functional is made to match one measured line of each element, which no shift depends on: P 2p3/2 at 137.04 eV in PH3 gas (our estimate from the 136.87 eV of Perry et al., 1974, on a later calibration); O 1s at 539.9 eV in H2O gas (as given by Ozaki et al., 2016); C 1s at 290.84 eV in CH4 gas (as given by Wang and Chong, 2025); Si 2p3/2 at 107.1 eV in SiH4 gas (our estimate from the 107.3 eV that Ozaki et al., 2016 give for Si 2p, which we take for the doublet's centre).", "known_errors": "Our lab check was on OH, water and small molecules on oxides, half of them on TiO₂. r²SCAN missed 14 measured shifts between two lines of one element in one sample by 0.30 eV on average, or 11% of their mean size (HSE06 by 0.31 eV and PBEsol by 0.29 eV), and by 1.1 at most, and had the right sign in 14 of the 14 of 0.2 eV or more. It missed 4 distances between lines of unlike elements by 0.34 eV on average, or 0.16% (HSE06 by 0.26 eV and PBEsol by 0.53 eV), and by 0.5 at most. That met our own marks. It had no case like this one, with such a species on this sort of substrate, so these values' errors may be larger. On the molecules by which we chose the PAW files, r²SCAN's shifts differed on average from those of all-electron PySCF, whose whole core relaxes, by 0.25 eV for P (7%; 6 molecules; 0.10 eV in the final-state part alone), 0.03 eV for O (2%; 8 molecules; 0.05 eV in the final-state part alone), 0.05 eV for C (1%; 10 molecules; 0.03 eV in the final-state part alone) and 0.18 eV for Si (7%; 6 molecules; 0.11 eV in the final-state part alone). In tests on a few insulators and semiconductors, a line moved by 0.03 eV on average and 0.16 at most with the holes twice as far apart, at the same coverage (21 holes, in PBEsol); by 0.03 eV on average and 0.10 at most with a thicker slab (9 holes, in PBEsol); by 0.01 eV on average and 0.08 at most with a finer k-mesh (15 holes, in PBEsol); by 0.03 eV on average and 0.13 at most with a cutoff of 600 eV and exact projectors (9 holes, in r²SCAN). Between our thin slabs of one compound, the distance of the substrate's own lines from each other varies by up to about 0.4 eV (0.7 in SrTiO₃). No shift of a surface species from a free molecule was checked against measurements, and such a one also has the error of the face's vacuum level. The lines are for this coverage, and include the field of the species in the other cells. In three PBEsol tests outside metals, a quarter of the coverage moved a line by 0.14 to 0.37 eV, or 14 to 27% of the species' change to the vacuum level. A line also depends on its structure: bonds 0.02 Å shorter moved one molecule's Hf 4f by 0.22 eV.", "substrate": {"about": "Its own lines are of a hole on one atom near the clean slab's middle, which is only 5 Å under its outermost atoms, moved by their initial-state shifts to the mean of that element's atoms there.", "binding_energy_eV": {"Si 2p3/2": {"r²SCAN": 108.86, "HSE06": 108.91, "PBEsol": 108.59}, "O 1s": {"r²SCAN": 538.2, "HSE06": 538.17, "PBEsol": 538.16}}, "standard_deviation_of_those_atoms'_levels_in_r²SCAN_eV": {"Si": 0.18, "O": 0.16}, "electronic_permittivity_in_the_slab's_middle_in_r²SCAN": 2.3, "change_of_the_vacuum_level_from_the_clean_face's_in_r²SCAN_eV": -0.11}, "lines": [{"line": "P 2p3/2", "atom": "P1", "which_is": "P in BuPO3H2 (which has no bond to the surface), bonded to 3 O and C", "atoms_like_it_with_itself": 1, "bond_lengths_ang": {"O": [1.5, 1.58, 1.59], "C": [1.78]}, "height_over_the_clean_face's_outermost_heavy_atom_ang": 0.2, "binding_energy_eV": {"r²SCAN": 139.42, "HSE06": 139.52, "PBEsol": 139.13}, "shifts": [{"from": "free BuPO3H2's P bonded to 3 O and C", "eV": {"r²SCAN": 0.17, "HSE06": 0.16, "PBEsol": 0.11}, "initial-state_part_in_r²SCAN_eV": 0.95, "final-state_part_in_r²SCAN_eV": -0.78}], "in_r²SCAN": {"bader_charge_without_and_with_the_hole_e": [3.42, 2.73], "species'_gain_of_bader_electrons_with_the_hole": 0.09, "correction_for_the_hole's_images_already_included_eV": 2.35}}, {"line": "O 1s", "atom": "O2", "which_is": "O in BuPO3H2 (which has no bond to the surface), bonded to H and P", "atoms_like_it_with_itself": 1, "bond_lengths_ang": {"H": [0.98], "P": [1.58]}, "hydrogen_bonds": ["donated to O, 1.78 Å from the H"], "height_over_the_clean_face's_outermost_heavy_atom_ang": -0.2, "binding_energy_eV": {"r²SCAN": 538.83, "HSE06": 538.83, "PBEsol": 538.74}, "shifts": [{"from": "the substrate's own line", "eV": {"r²SCAN": 0.63, "HSE06": 0.66, "PBEsol": 0.58}, "initial-state_part_in_r²SCAN_eV": 0.27, "final-state_part_in_r²SCAN_eV": 0.36}, {"from": "free BuPO3H2's O bonded to H and P", "eV": {"r²SCAN": -0.66, "HSE06": -0.65, "PBEsol": -0.71}, "initial-state_part_in_r²SCAN_eV": 0.3, "final-state_part_in_r²SCAN_eV": -0.96}], "in_r²SCAN": {"bader_charge_without_and_with_the_hole_e": [-1.48, null], "species'_gain_of_bader_electrons_with_the_hole": 0.1, "correction_for_the_hole's_images_already_included_eV": 2.33}}, {"line": "O 1s", "atom": "O3", "which_is": "O in BuPO3H2 (which has no bond to the surface), bonded to H and P", "atoms_like_it_with_itself": 1, "bond_lengths_ang": {"H": [0.96], "P": [1.59]}, "height_over_the_clean_face's_outermost_heavy_atom_ang": 1.7, "binding_energy_eV": {"r²SCAN": 539.52, "HSE06": 539.5, "PBEsol": 539.44}, "shifts": [{"from": "the substrate's own line", "eV": {"r²SCAN": 1.32, "HSE06": 1.33, "PBEsol": 1.28}, "initial-state_part_in_r²SCAN_eV": 0.64, "final-state_part_in_r²SCAN_eV": 0.68}, {"from": "free BuPO3H2's O bonded to H and P", "eV": {"r²SCAN": 0.05, "HSE06": 0.05, "PBEsol": 0.01}, "initial-state_part_in_r²SCAN_eV": 0.68, "final-state_part_in_r²SCAN_eV": -0.63}], "in_r²SCAN": {"bader_charge_without_and_with_the_hole_e": [-1.41, -0.84], "species'_gain_of_bader_electrons_with_the_hole": 0.07, "correction_for_the_hole's_images_already_included_eV": 2.47}}, {"line": "C 1s", "atom": "C4", "which_is": "C in BuPO3H2 (which has no bond to the surface), bonded to 2 H, C and P", "atoms_like_it_with_itself": 1, "bond_lengths_ang": {"H": [1.09, 1.09], "C": [1.53], "P": [1.78]}, "height_over_the_clean_face's_outermost_heavy_atom_ang": -0.8, "binding_energy_eV": {"r²SCAN": 290.43, "HSE06": 290.49, "PBEsol": 290.45}, "shifts": [{"from": "free BuPO3H2's C bonded to 2 H, C and P", "eV": {"r²SCAN": -0.41, "HSE06": -0.42, "PBEsol": -0.46}, "initial-state_part_in_r²SCAN_eV": 0.33, "final-state_part_in_r²SCAN_eV": -0.74}], "in_r²SCAN": {"bader_charge_without_and_with_the_hole_e": [-0.61, -1.41], "species'_gain_of_bader_electrons_with_the_hole": 0.07, "correction_for_the_hole's_images_already_included_eV": 2.3}}, {"line": "O 1s", "atom": "O5", "which_is": "O in BuPO3H2 (which has no bond to the surface), bonded to P", "atoms_like_it_with_itself": 1, "bond_lengths_ang": {"P": [1.5]}, "hydrogen_bonds": ["accepted from O, 1.76 Å from the H", "accepted from O, 1.74 Å from the H"], "height_over_the_clean_face's_outermost_heavy_atom_ang": 0.0, "binding_energy_eV": {"r²SCAN": 537.17, "HSE06": 537.13, "PBEsol": 537.22}, "shifts": [{"from": "the substrate's own line", "eV": {"r²SCAN": -1.03, "HSE06": -1.04, "PBEsol": -0.94}, "initial-state_part_in_r²SCAN_eV": -0.89, "final-state_part_in_r²SCAN_eV": -0.14}, {"from": "free BuPO3H2's O bonded to P", "eV": {"r²SCAN": 0.45, "HSE06": 0.43, "PBEsol": 0.4}, "initial-state_part_in_r²SCAN_eV": 1.33, "final-state_part_in_r²SCAN_eV": -0.88}], "in_r²SCAN": {"bader_charge_without_and_with_the_hole_e": [-1.5, -0.84], "species'_gain_of_bader_electrons_with_the_hole": 0.1, "correction_for_the_hole's_images_already_included_eV": 2.34}}, {"line": "C 1s", "atom": "C6", "which_is": "C in BuPO3H2 (which has no bond to the surface), bonded to 2 H and 2 C", "atoms_like_it_with_itself": 2, "bond_lengths_ang": {"H": [1.09, 1.1], "C": [1.52, 1.52]}, "height_over_the_clean_face's_outermost_heavy_atom_ang": 0.0, "binding_energy_eV": {"r²SCAN": 290.0, "HSE06": 290.01, "PBEsol": 289.99}, "shifts": [{"from": "free BuPO3H2's C bonded to 2 H and 2 C (the mean of 2 such atoms, at 290.74 eV in r²SCAN, which lie from 290.71 to 290.77)", "eV": {"r²SCAN": -0.74, "HSE06": -0.77, "PBEsol": -0.81}, "initial-state_part_in_r²SCAN_eV": -0.03, "final-state_part_in_r²SCAN_eV": -0.71}], "in_r²SCAN": {"bader_charge_without_and_with_the_hole_e": [0.1, -1.1], "species'_gain_of_bader_electrons_with_the_hole": 0.06, "range_of_the_like_atoms'_initial-state_shifts_from_this_one_eV": [0.0, 0.26], "correction_for_the_hole's_images_already_included_eV": 2.34}}, {"line": "C 1s", "atom": "C7", "which_is": "C in BuPO3H2 (which has no bond to the surface), bonded to 3 H and C", "atoms_like_it_with_itself": 1, "bond_lengths_ang": {"H": [1.09, 1.09, 1.09], "C": [1.52]}, "height_over_the_clean_face's_outermost_heavy_atom_ang": 0.3, "binding_energy_eV": {"r²SCAN": 289.78, "HSE06": 289.78, "PBEsol": 289.75}, "shifts": [{"from": "free BuPO3H2's C bonded to 3 H and C", "eV": {"r²SCAN": -0.85, "HSE06": -0.86, "PBEsol": -0.91}, "initial-state_part_in_r²SCAN_eV": -0.09, "final-state_part_in_r²SCAN_eV": -0.76}], "in_r²SCAN": {"bader_charge_without_and_with_the_hole_e": [0.12, -1.09], "species'_gain_of_bader_electrons_with_the_hole": 0.05, "correction_for_the_hole's_images_already_included_eV": 2.36}}], "agreement_of_the_functionals": {"shifts_whose_sign_they_agree_on": 9, "shifts_whose_sign_they_disagree_on": 0, "other_shifts_within_0.1_eV_of_zero_in_one_or_more": 1, "their_mean_span": "0.06 eV, or 10% of the shifts' mean size"}, "clean_face's_top_atoms'_binding_energies_in_r²SCAN_eV": ["O bonded to H and Si, 0.0 Å deep: 537.80", "O bonded to H and Si, 0.4 Å deep: 538.92", "O bonded to 2 Si, 2.8 Å deep: 538.15"], "structure": {"about": "In Å, with z along the outward normal. The atoms with lines are numbered, and the rest of the species and the slab's nearest atoms follow.", "cell_ang": [[12.048, 0.0, 0.0], [-0.184, 12.041, 0.0], [0.0, 0.0, 23.0]], "atoms": ["P1 0.00 0.00 0.00", "O2 -0.12 -1.53 -0.38", "O3 0.53 0.07 1.50", "C4 1.39 0.60 -0.93", "O5 -1.32 0.69 -0.18", "C6 1.05 3.02 -0.12", "C7 1.75 4.35 0.12", "C 2.04 1.89 -0.40", "H 2.48 4.27 0.92", "H 2.28 4.67 -0.78", "H 1.04 5.13 0.39", "H 0.35 3.11 -0.96", "H 0.44 2.76 0.76", "H 2.76 2.22 -1.15", "H 2.61 1.66 0.50", "H 1.02 0.74 -1.95", "H 2.12 -0.22 -0.96", "H -1.06 -1.80 -0.49", "H -0.15 -0.10 2.16", "H -2.21 2.16 -0.41", "H -2.53 -0.57 -0.38", "O -2.81 -1.50 -0.58", "O -0.05 4.83 -2.70", "O -7.85 -1.65 -1.40", "O -0.30 2.19 -3.72", "O -2.91 2.86 -0.51", "O -0.08 -0.47 -4.13", "O 0.24 7.13 -1.48", "O 5.15 4.98 -0.96", "O -6.84 0.41 -0.18", "Si -0.83 3.74 -3.63", "H -6.53 1.33 -0.28", "Si -3.78 -1.66 -1.88", "H 5.05 5.91 -1.20", "O -1.81 5.31 -0.91", "O 0.77 9.25 -3.10", "Si -0.85 6.06 -1.98", "Si -0.72 0.93 -4.69", "Si -6.70 -0.51 -1.47", "Si -2.82 4.14 -1.48", "O -6.95 0.39 -2.84", "O -2.33 3.72 -3.00", "O -3.54 -3.18 -2.45"]}, "run_times": ["the ground state of a slab in VASP, in PBEsol and then r²SCAN and then HSE06, with its answer to a field (120 atoms): 882 s on 16 vCPUs (AMD EPYC).", "a core hole of a slab in VASP, in PBEsol and then r²SCAN and then HSE06, 7 runs (120 atoms): 477 to 711 s each on 16 vCPUs (AMD EPYC, Intel Xeon)."]}